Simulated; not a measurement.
{"formula": "YNiGe", "space_group": "Pnma", "property": "surface energy and work function", "of": {"face": "(0 0 1)", "terminations": ["Y, with Y at 0.62 Å beneath it as cut", "NiGe, with NiGe at 1.23 Å beneath it as cut"]}, "method": {"name": "r²SCAN on a slab", "program": "dft", "known_error": "In our r²SCAN tests, work functions were 0.2 eV too low on average and up to 0.7 (37 faces of 16 crystals), and five elements' mean surface energies within 21% of measurement; compounds' are untested."}, "notes": ["The slab has no spin, so any moment that Ni would take up at the face is left out.", "The surface stress is rough: in our test on one face of a metal, it went from 0.8 to 1.9 N/m with the mesh and the thickness.", "The cut breaks 20.6 Y–Ge (2.94 to 3.06 Å), 20.6 Y–Ni (2.90 to 3.18 Å), 6.9 Ni–Ge (2.52 Å) and 6.9 Y–Y (3.67 Å) bonds per nm², for the two new faces together.", "The slab's two sides differ, so its energy and stress are their means, and any pair of numbers is in the order of the terminations.", "The slab is bare and stoichiometric. A learned potential (PET-OMat) chose its cut and starting positions, from which r²SCAN relaxed it, with its middle held. A reconstruction may have been missed, and no other thickness was tried."], "values": {"mean_surface_energy_J_per_m2": 1.76, "work_function_eV": [2.76, 4.66], "mean_tensile_surface_stress_averaged_over_directions_N_per_m": 0.4, "outer_atoms_move_out_from_slab_middle_A": [{"Y": -0.26}, {"Ni": -0.43, "Ge": -0.1}]}, "structure": {"cell": {"a": 6.933, "b": 4.208, "c": 7.252}, "sites": [["Y", "4c", 0.0076, 0.25, 0.2074], ["Ni", "4c", 0.3089, 0.25, 0.9191], ["Ge", "4c", 0.1978, 0.25, 0.5888]], "relaxed_in": "r²SCAN", "starting_structure": "a calculated one from the Materials Project", "slab": {"atoms": 24, "thickness_A": 14.5, "surface_cell": {"a": 4.21, "b": 6.93, "gamma": 90.0}}}, "ground_state": {"method": "r²SCAN", "program": "dft", "energy_above_hull_meV_per_atom": 0, "magnetic_order": "none"}, "notes_on_the_results": {"notes": ["Another cut of this face gives 1.76 J/m², as the mean of its two sides.", "Another cut of this face gives 1.87 J/m²."]}, "run_times": {"this_property": ["The learned potential PET-OMat, first guess at the structure, which DFT may not use (12 atoms): 9 s on 4 vCPUs (Intel Xeon).", "The learned potential PET-OMat, screening and relaxations of candidate slabs, 3 runs (at most 112 atoms): from 41 s (1 face) to 3.7 min (14 faces) on 16 vCPUs (AMD EPYC), summing to 5.3 min.", "r²SCAN relaxation in a fixed cell (36 atoms, 36 k-points, cell with vacuum, 5 steps): 4 s on one H100 GPU.", "r²SCAN single point (36 atoms, 78 k-points, cell with vacuum): 4 s on one H100 GPU.", "r²SCAN single point (12 atoms, 1,014 k-points): 52 s on 4 vCPUs (AMD EPYC).", "r²SCAN relaxation in a fixed cell, 4 runs (cell with vacuum): from 32 s (24 atoms, 45 k-points, 5 steps) to 2.0 min (48 atoms, 27 k-points, 7 steps) on 16 vCPUs (AMD EPYC), summing to 4.5 min.", "r²SCAN single point, 7 runs: from 19 s (12 atoms, 936 k-points) to 1.9 min (48 atoms, 52 k-points, cell with vacuum) on 16 vCPUs (AMD EPYC), summing to 5.5 min.", "Together these used 4.1 vCPU-hours and 9 s of an H100.", "These runs were for 5 cuts of its faces together."]}}